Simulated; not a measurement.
{"formula": "Sn3TeSeS", "space_group": "P2_1/m", "property": "Seebeck coefficient against doping and temperature", "of": {"carriers": "electrons"}, "method": {"name": "Boltzmann equation at a constant relaxation time, on r²SCAN's bands with spin–orbit coupling and without rVV10", "program": "The DFT code and BoltzTraP2 26.3.1", "known_error": "In our tests on 18 doped crystals with gaps under 1 eV in r²SCAN, it missed 76 measured coefficients by 24 μV/K in the median, and nine in ten by under 100. Our checks add no k-points between the lines that a note describes, so a value can occasionally be off by several times what they show, above all where many bands cross near an edge, as in a supercell."}, "notes": ["The undoped values hang on the gap, and the coefficient above all on the assumption that electrons and holes have the same relaxation time. At 300 K they hold only for a perfect crystal, since a real one's defects can outnumber so few carriers.", "Each mass is that of one parabolic band with as many electrons and the same conductivity or Seebeck coefficient. Those are of the electrons alone, and count the undoped crystal's own among them.", "The values without an axis are for grains of all orientations side by side. In so low a symmetry the axes are the conductivity's principal ones, which are found anew at each doping and temperature.", "While one sign of carrier conducts, the coefficient depends on how the relaxation time changes with energy, and not on its length. The second set of values has scattering in proportion to the density of states, which in doped crystals missed measurements by more, nearly always falling short, and sometimes had the wrong sign.", "Doping only moves the Fermi level in the static crystal's bands, which is crude at 10²¹ per cm³. Phonon drag and polarons are left out, and whether the crystal can be so doped or so heated isn't calculated."], "caution": "Some of these results are doubtful; see the notes after them.", "structure": {"cell": {"a": 8.571, "b": 4.185, "c": 9.903, "beta": 106.61}, "sites": [["Sn", "2e", 0.0357, 0.25, 0.2821], ["Sn", "2e", 0.2833, 0.25, 0.9641], ["Sn", "2e", 0.5888, 0.25, 0.4051], ["Te", "2e", 0.7488, 0.25, 0.7776], ["Se", "2e", 0.1882, 0.25, 0.5662], ["S", "2e", 0.5789, 0.25, 0.137]], "relaxed_in": "r²SCAN+rVV10", "starting_structure": "a calculated one from the Alexandria database"}, "values": {"net_doping_per_cm3": [1e+18, 1e+19, 1e+20, 1e+21], "seebeck_coefficient_microvolt_per_K": {"300 K": [-337, -156, -46, null], "600 K": [-269, -237, -93, null], "900 K": [-144, -226, -140, null]}, "seebeck_coefficient_with_scattering_by_density_of_states_microvolt_per_K": {"300 K": [-288, -112, -15, null], "600 K": [-313, -182, -37, null], "900 K": [-230, -202, -63, null]}, "seebeck_coefficient_by_axis_microvolt_per_K": {"best conducting": {"300 K": [-336, -155, -48, null], "600 K": [-173, -239, -96, null], "900 K": [-26, -258, -141, null]}, "second": {"300 K": [-339, -157, -44, null], "600 K": [-295, -238, -91, null], "900 K": [-171, -176, -140, null]}, "third": {"300 K": [-337, -155, -45, null], "600 K": [-349, -234, -92, null], "900 K": [-269, -242, -141, null]}}, "conductivity_over_relaxation_time_1e18_per_ohm_m_s": {"300 K": [0.14, 1.4, 11, null], "600 K": [0.22, 1.3, 11, null], "900 K": [0.96, 1.5, 10, null]}, "conductivity_over_relaxation_time_by_axis_1e18_per_ohm_m_s": {"best conducting": {"300 K": [0.15, 1.5, 12, null], "600 K": [0.23, 1.4, 12, null], "900 K": [1.1, 1.6, 11, null]}, "second": {"300 K": [0.14, 1.4, 11, null], "600 K": [0.22, 1.3, 10, null], "900 K": [0.93, 1.5, 9.7, null]}, "third": {"300 K": [0.14, 1.3, 10, null], "600 K": [0.21, 1.2, 10, null], "900 K": [0.85, 1.5, 9.3, null]}}, "undoped_seebeck_coefficient_microvolt_per_K": {"300 K": -116, "600 K": -129, "900 K": -124}, "undoped_seebeck_coefficient_with_scattering_by_density_of_states_microvolt_per_K": {"300 K": -471, "600 K": -310, "900 K": -230}, "undoped_seebeck_coefficient_by_axis_microvolt_per_K": {"best conducting": {"300 K": 159, "600 K": 31, "900 K": 1}, "second": {"300 K": -143, "600 K": -156, "900 K": -153}, "third": {"300 K": -604, "600 K": -339, "900 K": -265}}, "undoped_conductivity_over_relaxation_time_1e18_per_ohm_m_s": {"300 K": 0.0016, "600 K": 0.16, "900 K": 0.93}, "undoped_conductivity_over_relaxation_time_by_axis_1e18_per_ohm_m_s": {"best conducting": {"300 K": 0.0022, "600 K": 0.19, "900 K": 1.1}, "second": {"300 K": 0.0017, "600 K": 0.16, "900 K": 0.89}, "third": {"300 K": 0.0011, "600 K": 0.13, "900 K": 0.79}}, "undoped_carriers_of_each_sign_per_cm3": {"300 K": 6900000000000000.0, "600 K": 8.4e+17, "900 K": 5.8e+18}, "fermi_level_above_the_conduction_band_bottom_eV": {"300 K": [-0.03, 0.04, 0.23, null], "600 K": [-0.11, 0.0, 0.21, null], "900 K": [-0.1, -0.04, 0.18, null]}, "conductivity_mass_in_electron_masses": {"300 K": [0.2, 0.2, 0.25, null], "600 K": [0.22, 0.22, 0.26, null], "900 K": [0.24, 0.25, 0.28, null]}, "seebeck_mass_in_electron_masses": {"300 K": [0.3, 0.3, 0.33, null], "600 K": [0.31, 0.31, 0.36, null], "900 K": [0.34, 0.35, 0.4, null]}, "highest_power_factor_over_relaxation_time_1e10_W_per_m_K2_s": {"300 K": 4.4, "600 K": 16, "900 K": 31}, "doping_at_that_power_factor_per_cm3": {"300 K": 5e+20, "600 K": 6e+20, "900 K": 7e+20}, "seebeck_coefficient_at_that_power_factor_microvolt_per_K": {"300 K": -33, "600 K": -62, "900 K": -85}, "with_a_coefficient_of_at_least_100_microvolt_per_K": {"highest_power_factor_over_relaxation_time_1e10_W_per_m_K2_s": {"300 K": 3.4, "600 K": 9.5, "900 K": 26}, "doping_at_that_power_factor_per_cm3": {"300 K": 1e+19, "600 K": 5e+19, "900 K": 3e+20}, "seebeck_coefficient_at_that_power_factor_microvolt_per_K": {"300 K": -133, "600 K": -127, "900 K": -101}}, "gap_of_these_bands_eV": 0.36}, "ground_state": {"method": "r²SCAN+rVV10", "program": "dft", "energy_above_hull_meV_per_atom": 41, "magnetic_order": "none"}, "notes_on_the_results": {"notes": ["The undoped crystal's own electrons and holes change the coefficient by 10 μV/K or more up to 10¹⁸ per cm³ at 600 K and up to 10¹⁹ at 900 K, and the second set's often at heavier doping and lower temperature too. Those values hang on the gap, and on giving electrons and holes the same relaxation time. r²SCAN usually makes a gap too narrow. HSE06 gives these bands a gap of 0.54 eV.", "The bands have a gap of 0.36 eV, against a gap of 0.39 eV without spin–orbit coupling.", "Within 0.3 eV of their bottom, the conduction bands have minima at a point near k = (0, 0.33, 0) (2 valleys). Here k is in the reciprocal axes of the conventional cell. Valleys with a barrier of under 15 meV between them count as one. Where two bands cross, the interpolation can make the crossing look like a valley.", "The sums count the calculated bands' states within 1.2 eV of the band edges, with BoltzTraP2's limit on the Fermi function's argument (fd._FD_XMAX) set to 60. For the second set, our script finds the mean squared velocity at each energy in bins of 0.005 meV, on up to eight randomly shifted k-meshes.", "BoltzTraP2 interpolated the bands from 981 k-points that symmetry leaves distinct, and misses further points near the edges by about 1 meV. The crystal's lattice planes lie up to 9.5 Å apart, so each k-point near a band edge was put on a line of 12 across the zone, at right angles to those planes. As a check, the sums were repeated with lines of half as many, and with a Fourier series that is smoother from one line to the next, each time with other random shifts. That changes the given tables of Seebeck coefficients and conductivities by 2% or less, with a coefficient's size taken as at least 86 μV/K and at most 500.", "A null Seebeck coefficient at one doping is where the Fermi level would lie over 0.5 eV beyond the gap, which wasn't calculated.", "The highest power factor is sought among the dopings of 10¹⁷ to 10²¹ per cm³ that give the coefficient the carriers' own sign, and leave the Fermi level within 0.5 eV of the gap. At 300, 600 and 900 K it is still rising at one of those limits. At 300, 600 and 900 K its coefficient is under 100 μV/K in size, so the carriers' own conduction of heat would leave a poor thermoelectric.", "The remaining notes are on the crystal's structure and ground state.", "In r²SCAN+rVV10, a gap as narrow as this crystal's is often half the real one, or less."]}, "run_times": {"this_property": ["r²SCAN single point, 2 runs (12 atoms): 10 s (30 k-points) and 18 s (120 k-points) on 4 vCPUs (AMD EPYC).", "r²SCAN single point with band energies (12 atoms, 72 k-points, bands at 137 k-points): 17 s on 16 vCPUs (AMD EPYC).", "r²SCAN single point with band energies, 2 runs (12 atoms, 72 k-points): 19 s (bands at 24 k-points) and 19 s (bands at 8 k-points) on 4 vCPUs (AMD EPYC).", "r²SCAN+SOC single point with band energies, 4 runs (12 atoms, 60 k-points): from 44 s (bands at 39 k-points) to 2.2 min (bands at 171 k-points) on 16 vCPUs (Intel Xeon), summing to 5.6 min.", "r²SCAN+SOC single point with band energies, 3 runs (12 atoms, 60 k-points): from 3.0 min to 4.7 min (both of those: bands at 199 k-points) on 16 vCPUs (Intel Xeon), summing to 11 min.", "BoltzTraP2, band interpolation and Boltzmann transport, 3 runs (12 atoms, 10 bands): from 23 s to 38 s (both of those: 981 irreducible k-points) on 4 vCPUs (Intel Xeon), summing to 96 s.", "BoltzTraP2, band interpolation and search for valleys (12 atoms, 10 bands, 389 irreducible k-points): 10 s on 4 vCPUs (AMD EPYC).", "Together these used 4.7 vCPU-hours."]}}